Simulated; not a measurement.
{"formula": "Pd4Cu5Ag", "space_group": "P4/mmm", "property": "relaxed structure and formation energy", "method": {"name": "r²SCAN", "program": "dft", "known_error": "On alloys and other crystals with few anions or none in our tests, it missed measured formation enthalpies by 0.05 eV per atom and volumes by 1.5% on average. Its competing phases and elements may have used any of our builds. Put on one zero, their energies agreed within 0.13 meV per atom in nine of ten, but about one magnetic run in fifty ended in another state."}, "notes": ["A learned potential took the relaxation's first steps, and DFT finished it. No distortion of lower symmetry was looked for, except any that an order of spins or orbitals brings, so the crystal may be unstable against one.", "The hull is built from a list of measured and predicted phases of these elements, in the same method. Most of those were relaxed by a learned potential and then loosely by DFT, which in a few left the potential's cell as it was.", "In our tests the cohesive energies of 22 transition metals missed by 0.4 eV per atom on average, and a compound carries its elements' errors in proportion.", "The states at the Fermi level are averaged over about 0.1 eV.", "A label such as Pd1 counts that element's sites, in the structure's order.", "The formation energy is relative to fcc Pd (ferromagnetic in r²SCAN, unlike the real metal; the moments lower that metal by about 10 meV per Pd atom), fcc Cu and fcc Ag.", "Our list of phases has no other structure of this formula, so none was compared."], "structure": {"cell": {"a": 3.003, "c": 14.894}, "sites": [["Pd", "2g", 0, 0, 0.0988], ["Pd", "2g", 0, 0, 0.2967], ["Cu", "1c", 0.5, 0.5, 0], ["Cu", "2h", 0.5, 0.5, 0.197], ["Cu", "2h", 0.5, 0.5, 0.3932], ["Ag", "1b", 0, 0, 0.5]], "relaxed_in": "r²SCAN", "before_relaxation": {"source": "a calculated one from the Alexandria database", "space_group": "P4/mmm", "cell": {"a": 3.042, "c": 15.112}, "sites": [["Pd", "2g", 0, 0, 0.0987], ["Pd", "2g", 0, 0, 0.2962], ["Cu", "1c", 0.5, 0.5, 0], ["Cu", "2h", 0.5, 0.5, 0.1967], ["Cu", "2h", 0.5, 0.5, 0.3925], ["Ag", "1b", 0, 0, 0.5]]}}, "values": {"formation_energy_eV_per_atom": -0.094, "energy_above_hull_meV_per_atom": 20, "cohesive_energy_eV_per_atom": 3.97, "band_gap_eV": 0.0, "states_at_fermi_level_per_eV_per_atom": 0.26, "unenhanced_sommerfeld_coefficient_mJ_per_K2_per_mol_of_atoms": 0.62, "density_g_per_cm3": 10.52, "volume_Å3_per_atom": 13.44, "magnetic_order": "none", "dimensions_of_bonding": 3, "is_polar": false, "nearest_neighbours_Å": {"Pd–Cu": 2.56, "Cu–Ag": 2.65}, "neighbours": {"Pd1": "8 Cu at 2.58 Å and 6 Pd (1 at 2.94, 1 at 2.95 and 4 at 3.00 Å)", "Pd2": "8 Cu (4 at 2.56 and 4 at 2.59 Å), 5 Pd (1 at 2.95 and 4 at 3.00 Å) and 1 Ag at 3.03 Å", "Cu1": "8 Pd at 2.58 Å and 6 Cu (2 at 2.93 and 4 at 3.00 Å)", "Cu2": "8 Pd (4 at 2.58 and 4 at 2.59 Å) and 6 Cu (1 at 2.92, 1 at 2.93 and 4 at 3.00 Å)", "Cu3": "4 Pd at 2.56 Å, 4 Ag at 2.65 Å and 5 Cu (1 at 2.92 and 4 at 3.00 Å)", "Ag": "8 Cu at 2.65 Å, 4 Ag at 3.00 Å and 2 Pd at 3.03 Å"}, "lowest_mixture_of_other_formulas": [{"formula": "Pd3Cu4", "space_group": "R-3", "share_of_atoms": 0.84, "formation_energy_eV_per_atom": -0.121, "structure_is_from": "Alexandria"}, {"formula": "PdAg3", "space_group": "P4/mmm", "share_of_atoms": 0.133, "formation_energy_eV_per_atom": -0.075, "structure_is_by_analogy": true}, {"formula": "PdCu3", "space_group": "P4/mmm", "share_of_atoms": 0.027, "formation_energy_eV_per_atom": -0.102, "structure_is_from": "the Materials Project"}], "energy_above_that_mixture_meV_per_atom": 20}, "notes_on_the_results": {"notes": ["No lower state came from starting with parallel spins."]}, "run_times": {"relaxation_and_ground_state": ["The learned potential PET-MAD, first guess at the structure, which DFT may not use (10 atoms): 14 s on 4 vCPUs (AMD EPYC).", "r²SCAN single point, 5 runs (10 atoms): from 10 s (64 k-points, spin-polarised) to 21 s (676 k-points) on 4 vCPUs (AMD EPYC), summing to 75 s.", "r²SCAN relaxation (10 atoms, 288 k-points, 5 steps): 24 s on 4 vCPUs (AMD EPYC).", "r²SCAN relaxation (10 atoms, 676 k-points, 5 steps): 15 s on 16 vCPUs (AMD EPYC).", "r²SCAN single point with band energies (10 atoms, 324 k-points, bands at 169 k-points): 12 s on 16 vCPUs (AMD EPYC).", "Together these used 15 vCPU-minutes."]}}